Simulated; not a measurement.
{"formula": "K2SrCd2S4", "space_group": "C2/m", "property": "Bader charges", "method": {"name": "r²SCAN+rVV10, with Bader's analysis of the density", "program": "our DFT code", "known_error": "In our tests on over 100 crystals, our DFT code's and VASP's mean charges of an element differed by 0.01 e in the median, and by about 0.3 e at most, in perchlorates, where our DFT code's match a calculation with all the electrons."}, "notes": ["Sites are numbered by element in the order of the structure's list, and are given only where an element's atoms differ by 0.05 e or more.", "A Bader charge is not an oxidation state: in a salt it's usually smaller, and in an alloy it also counts how the atoms share the space.", "Our own script averages the atoms' charges, and gives any maximum of the density on a bond between two like atoms of a non-metal or metalloid to those atoms.", "The remaining notes are on the crystal's structure and ground state.", "The gap in r²SCAN+rVV10 is typically 20 to 30% too narrow, by our tests."], "values": {"mean_charges_e": {"K": 0.83, "Sr": 1.5, "Cd": 0.8, "S": -1.19}, "charges_of_unlike_sites_e": {"S1": -1.11, "S2": -1.27}, "mean_basin_volumes_Å3": {"K": 22.5, "Sr": 18.3, "Cd": 19.5, "S": 34.8}}, "structure": {"cell": {"a": 15.935, "b": 4.193, "c": 7.743, "beta": 110.49}, "sites": [["K", "4i", 0.121, 0, 0.5434], ["Sr", "2a", 0, 0, 0], ["Cd", "4i", 0.3287, 0, 0.0186], ["S", "4i", 0.2104, 0, 0.1913], ["S", "4i", 0.4807, 0, 0.2504]], "relaxed_in": "r²SCAN+rVV10", "starting_structure": "a calculated one from the Alexandria database"}, "ground_state": {"method": "r²SCAN+rVV10", "program": "our DFT code", "energy_above_hull_meV_per_atom": 32, "magnetic_order": "none"}, "run_times": {"this_property": ["Our DFT code, r²SCAN+rVV10 single point with Bader charges (9 atoms, 160 k-points): 46 s on 4 vCPUs (Intel Xeon)."]}}